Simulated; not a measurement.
{"material": "amorphous SiO₂/largely crystalline HfO₂ with an oxide layer of 75% Be and 25% Mg", "family": "dipole layers between amorphous silica and largely crystalline hafnia", "design": {"dopant": "Be", "codopant": "Mg", "share": 25}, "added_cations_1e14_per_cm2": {"Be": 5.44, "Mg": 1.81}, "method": "Learned potentials made this structure. NEP89 quenched the two films, and PET-MAD relaxed them, and then, with every mass set to 25 u, melted the middle of the stack at 5000 K, held it at 3200 K for 4.5 ps, cooled it to 1400 K in 9 ps and then to 100 K, and relaxed it. r²SCAN at 500 eV (PAW, Γ point, dipole correction) then relaxed it for up to 12 steps, towards 0.12 eV/Å. Atoms tagged 0 stayed where the potentials put them, and those tagged 2 moved as one body. The undoped stacks' and crystalline oxides' values were calculated beforehand in the DFT code, with the same PAW files. A threshold shift is the vacuum step of a blank, which is the same stack with a layer of HfO₂, less this stack's.", "check_against_measurements": "This method missed its check: for six elements, differences between mean shifts were 0.32 V off, where 0.25 was allowed and predicting no change gives 0.44. That supports a large change's direction, and not its size. The other quantities are unchecked. No measured shift was compared for Be.", "limits": "There is no silicon channel, gate metal or fixed charge, and the layer was put at the interface by hand. The potentials have no explicit long-range electrostatics. PET-MAD's energies favour large dipoles more than r²SCAN's do, so it probably exaggerates differences between layers. The slab's free faces can set its gap. The melt's height is fixed by an assumed volume for each oxide, which the added thickness mostly repeats.", "note": "This is one small glass. Its step scatters from glass to glass by 0.6 to 1.2 V, depending on the layer, so only the mean of many is a prediction. A state's shares are as the DFT code divides it among the atoms, and another division would give other shares.", "zero_of_the_shifts": "The blank only adds HfO₂ to HfO₂, which should shift nothing, yet its vacuum step lies 0.26 ± 0.05 V from that of the stack with no layer, for an unknown cause. So the zero of these shifts is unsure by about that much, and those from the blank were mostly more negative than the measured ones.", "threshold_shift_of_all_cells_V": {"mean": 0.016, "standard_error": 0.08, "cells": 127, "mean_from_the_stack_with_no_layer": 0.277}, "r2SCAN": {"vacuum_step_hafnia_less_silica_eV": -1.297, "slab_gap_eV": 4.562, "highest_filled_state_shares": {"Si": 0.01, "O": 0.95, "Hf": 0.03, "Mg": 0.0, "Be": 0.01}, "lowest_empty_state_shares": {"Si": 0.0, "O": 0.41, "Hf": 0.59, "Mg": 0.0, "Be": 0.0}, "threshold_shift_V": -0.785, "largest_force_left_eV_per_angstrom": 0.093, "dopants": {"Be": {"effective_coordination_number": 3.04, "oxygen_bond_angstrom": 1.57, "share_of_its_oxygens_on_Si": 0.69, "share_of_its_oxygens_on_Hf": 0.44}, "Mg": {"effective_coordination_number": 4.83, "oxygen_bond_angstrom": 2.083, "share_of_its_oxygens_on_Si": 0.3, "share_of_its_oxygens_on_Hf": 0.7}}, "Si_O_Si_bridges": 41, "oxygens_on_one_Si": 14, "O_O_bonds": 0}, "structure_from_the_learned_potentials": {"cell_angstrom": [10.5, 10.5, 28.0], "elements": "Si Si Si O O Si O Si O O O O O Si O Si O Si O O O Si O O Si O O O O O Si Si Si O Si Si O Si O O O O Si O Si O O O O O Si Si O O O Si Si O O O Si O O Si O O O O O O O O Hf O O O Hf O O O O O O O O O O O Hf Hf O O O O Hf O Hf Hf Hf Hf Hf O O O O Hf O Hf O Hf Hf O O O O Hf O O Hf O Hf Hf Hf O O Hf Hf O Hf Hf O O O O Hf O O O O O O O O O Mg Be O O Be Be O O Be O O O Be Mg Be O", "tags": "1000001001111010101000100000111111001100000110100011111111101111011010001222122122122221111112211121212112121222112111222112211122122121112212211111111111111111", "positions_angstrom": [[5.499, 2.045, 13.758], [4.351, 6.326, 9.014], [2.448, 8.462, 8.165], [2.838, 4.144, 6.325], [7.627, 9.33, 5.467], [5.653, 1.527, 7.914], [5.084, 0.797, 9.26], [7.677, 0.293, 6.162], [6.146, 0.677, 6.595], [9.858, 2.692, 12.554], [6.67, 9.574, 13.9], [6.845, 2.91, 14.11], [6.414, 7.698, 12.051], [7.079, 5.138, 6.267], [8.212, 10.265, 11.958], [1.261, 4.443, 6.575], [4.256, 6.449, 10.625], [0.442, 7.311, 6.516], [4.74, 9.078, 10.749], [1.574, 8.473, 6.782], [0.241, 3.421, 5.774], [9.214, 2.897, 6.09], [8.822, 5.397, 12.486], [8.537, 1.519, 5.431], [8.112, 7.9, 6.097], [5.745, 7.101, 8.856], [7.882, 7.853, 7.718], [10.353, 6.924, 7.967], [1.189, 2.921, 10.656], [0.256, 10.106, 11.494], [10.416, 7.802, 9.414], [9.312, 10.247, 10.749], [9.084, 5.722, 10.964], [10.278, 6.926, 10.845], [7.291, 6.694, 8.707], [4.309, 4.074, 7.004], [3.879, 7.495, 12.812], [7.105, 7.927, 13.538], [3.362, 9.729, 8.513], [4.557, 2.524, 7.316], [8.149, 4.062, 5.706], [8.451, 0.153, 7.579], [8.473, 1.536, 8.448], [9.332, 8.98, 9.699], [4.036, 10.246, 9.882], [7.405, 5.312, 7.859], [1.414, 8.397, 9.43], [3.285, 7.091, 8.079], [7.002, 2.208, 8.518], [9.685, 7.836, 5.663], [4.862, 7.652, 11.547], [0.944, 2.693, 12.259], [7.91, 6.448, 10.146], [1.683, 3.641, 13.359], [1.601, 1.322, 12.781], [1.771, 10.462, 11.973], [3.158, 8.387, 13.954], [9.098, 1.099, 9.878], [2.28, 9.424, 13.072], [4.376, 4.826, 8.438], [2.927, 3.501, 14.386], [4.256, 3.082, 13.564], [2.969, 5.041, 14.986], [0.831, 4.304, 9.823], [0.984, 4.418, 8.195], [2.816, 0.273, 10.789], [2.231, 7.546, 14.934], [9.368, 2.627, 7.688], [5.176, 3.067, 16.946], [7.318, 6.586, 5.533], [1.026, 5.926, 5.937], [5.529, 4.662, 6.078], [1.426, 10.07, 18.418], [3.764, 6.45, 20.747], [6.252, 1.204, 22.506], [3.765, 9.949, 20.748], [6.437, 3.013, 18.482], [6.294, 6.45, 20.549], [1.047, 6.446, 20.57], [7.72, 8.14, 18.769], [6.251, 4.701, 22.503], [3.452, 1.196, 22.566], [7.653, 4.558, 18.192], [8.692, 8.198, 22.569], [1.006, 4.696, 22.526], [6.252, 8.206, 22.499], [9.021, 2.943, 20.754], [7.638, 1.376, 18.163], [6.63, 9.913, 18.381], [3.876, 8.298, 17.108], [5.171, 8.207, 18.758], [10.436, 4.763, 18.947], [5.062, 1.042, 15.001], [6.294, 9.957, 20.545], [2.303, 6.447, 22.149], [0.044, 6.575, 16.956], [1.336, 6.455, 18.452], [8.791, 3.043, 14.143], [10.139, 1.195, 21.049], [9.282, 0.969, 17.008], [7.544, 9.948, 22.134], [2.374, 1.497, 18.275], [1.048, 9.948, 20.568], [4.287, 8.938, 14.961], [2.978, 6.505, 17.234], [2.303, 2.946, 22.149], [6.375, 6.882, 14.461], [10.136, 4.695, 21.052], [8.059, 9.76, 16.846], [7.544, 6.448, 22.136], [2.303, 9.947, 22.15], [9.021, 9.946, 20.752], [10.426, 8.181, 18.974], [2.348, 4.39, 18.187], [6.296, 2.946, 20.546], [0.929, 2.978, 18.453], [5.126, 1.14, 18.807], [9.075, 1.18, 14.956], [7.544, 2.944, 22.135], [3.452, 8.197, 22.566], [4.883, 4.7, 21.03], [3.868, 4.726, 16.955], [6.61, 6.359, 18.453], [1.048, 2.941, 20.567], [3.767, 2.948, 20.75], [9.238, 8.139, 17.352], [4.027, 1.233, 16.952], [5.41, 6.272, 16.778], [4.882, 8.201, 21.028], [4.884, 1.199, 21.029], [10.048, 2.899, 16.951], [1.007, 8.198, 22.526], [8.69, 4.694, 22.567], [9.386, 4.764, 14.906], [10.137, 8.197, 21.051], [5.12, 4.766, 18.904], [10.374, 1.117, 18.891], [0.061, 9.85, 16.932], [1.008, 1.199, 22.526], [8.694, 1.194, 22.568], [2.417, 8.322, 18.646], [9.022, 6.447, 20.757], [3.45, 4.699, 22.564], [7.898, 6.643, 16.735], [9.314, 4.93, 16.962], [6.639, 6.518, 15.835], [8.701, 8.026, 13.768], [0.792, 6.121, 13.273], [5.467, 9.984, 15.069], [9.781, 5.746, 13.689], [9.715, 4.52, 10.095], [1.688, 5.405, 10.622], [6.746, 10.482, 12.519], [2.894, 2.702, 15.822], [5.815, 1.142, 12.47], [5.421, 9.936, 16.796], [1.053, 6.198, 11.748], [8.842, 9.969, 13.917], [1.903, 6.158, 14.413], [2.857, 10.04, 16.899]]}, "structure_after_r2SCAN": {"cell_angstrom": [10.5, 10.5, 28.0], "elements": "Si Si Si O O Si O Si O O O O O Si O Si O Si O O O Si O O Si O O O O O Si Si Si O Si Si O Si O O O O Si O Si O O O O O Si Si O O O Si Si O O O Si O O Si O O O O O O O O Hf O O O Hf O O O O O O O O O O O Hf Hf O O O O Hf O Hf Hf Hf Hf Hf O O O O Hf O Hf O Hf Hf O O O O Hf O O Hf O Hf Hf Hf O O Hf Hf O Hf Hf O O O O Hf O O O O O O O O O Mg Be O O Be Be O O Be O O O Be Mg Be O", "tags": "1000001001111010101000100000111111001100000110100011111111101111011010001222122122122221111112211121212112121222112111222112211122122121112212211111111111111111", "positions_angstrom": [[5.436, 2.248, 13.507], [4.351, 6.326, 9.014], [2.448, 8.462, 8.165], [2.838, 4.144, 6.325], [7.627, 9.33, 5.467], [5.653, 1.527, 7.914], [5.104, 0.786, 9.247], [7.677, 0.293, 6.162], [6.146, 0.677, 6.595], [9.814, 2.747, 12.381], [6.643, 9.728, 13.759], [6.731, 3.19, 13.824], [6.425, 7.86, 11.892], [7.079, 5.138, 6.267], [8.194, 10.353, 11.873], [1.261, 4.443, 6.575], [4.259, 6.454, 10.621], [0.442, 7.311, 6.516], [4.6, 9.12, 10.758], [1.574, 8.473, 6.782], [0.241, 3.421, 5.774], [9.214, 2.897, 6.09], [8.837, 5.384, 12.448], [8.537, 1.519, 5.431], [8.112, 7.9, 6.097], [5.745, 7.101, 8.856], [7.882, 7.853, 7.718], [10.353, 6.924, 7.967], [1.221, 2.942, 10.59], [0.272, 10.179, 11.422], [10.411, 7.826, 9.394], [9.324, 10.288, 10.708], [9.09, 5.724, 10.917], [10.251, 6.949, 10.817], [7.291, 6.694, 8.707], [4.309, 4.074, 7.004], [3.908, 7.498, 12.791], [7.117, 8.087, 13.378], [3.362, 9.729, 8.513], [4.557, 2.524, 7.316], [8.149, 4.062, 5.706], [8.451, 0.153, 7.579], [8.473, 1.536, 8.448], [9.333, 9.008, 9.674], [3.996, 10.308, 9.865], [7.405, 5.312, 7.859], [1.416, 8.397, 9.431], [3.285, 7.091, 8.079], [7.002, 2.208, 8.518], [9.685, 7.836, 5.663], [4.85, 7.695, 11.502], [0.905, 2.753, 12.182], [7.889, 6.439, 10.148], [1.577, 3.781, 13.241], [1.569, 1.402, 12.758], [1.769, 10.585, 11.884], [3.19, 8.51, 13.821], [9.142, 1.145, 9.851], [2.352, 9.494, 12.872], [4.376, 4.826, 8.438], [2.879, 3.69, 14.197], [4.155, 3.242, 13.308], [2.948, 5.232, 14.795], [0.842, 4.33, 9.805], [0.984, 4.418, 8.195], [2.788, 0.462, 10.694], [2.248, 7.756, 14.853], [9.368, 2.627, 7.688], [5.18, 3.299, 16.686], [7.318, 6.586, 5.533], [1.026, 5.926, 5.937], [5.529, 4.662, 6.078], [1.395, 10.318, 18.146], [3.752, 6.705, 20.484], [6.24, 1.458, 22.244], [3.752, 10.204, 20.486], [6.426, 3.252, 18.232], [6.282, 6.705, 20.287], [1.035, 6.701, 20.308], [7.725, 8.409, 18.513], [6.239, 4.956, 22.241], [3.44, 1.451, 22.304], [7.635, 4.802, 17.979], [8.679, 8.452, 22.307], [0.994, 4.951, 22.264], [6.24, 8.461, 22.237], [9.009, 3.198, 20.492], [7.626, 1.616, 17.917], [6.635, 10.165, 18.129], [3.849, 8.537, 16.879], [5.17, 8.446, 18.512], [10.425, 5.018, 18.683], [5.04, 1.252, 14.764], [6.281, 10.212, 20.283], [2.291, 6.702, 21.887], [0.068, 6.827, 16.685], [1.328, 6.696, 18.202], [8.676, 3.362, 13.846], [10.127, 1.45, 20.787], [9.263, 1.245, 16.758], [7.532, 10.203, 21.872], [2.367, 1.717, 18.056], [1.036, 10.203, 20.306], [4.322, 9.118, 14.776], [3.013, 6.727, 17.07], [2.291, 3.2, 21.887], [6.434, 6.944, 14.215], [10.124, 4.949, 20.79], [8.045, 10.001, 16.547], [7.532, 6.702, 21.874], [2.291, 10.202, 21.888], [9.009, 10.2, 20.49], [10.412, 8.442, 18.701], [2.342, 4.62, 17.948], [6.284, 3.201, 20.284], [0.944, 3.209, 18.207], [5.121, 1.402, 18.565], [8.922, 1.519, 14.752], [7.532, 3.199, 21.873], [3.439, 8.452, 22.303], [4.87, 4.954, 20.768], [3.894, 4.962, 16.759], [6.608, 6.627, 18.212], [1.036, 3.196, 20.305], [3.755, 3.203, 20.488], [9.237, 8.39, 17.079], [4.011, 1.462, 16.717], [5.422, 6.496, 16.534], [4.87, 8.456, 20.766], [4.872, 1.454, 20.767], [10.07, 3.132, 16.74], [0.995, 8.453, 22.264], [8.678, 4.949, 22.305], [9.34, 4.955, 14.808], [10.125, 8.452, 20.789], [5.105, 5.006, 18.649], [10.36, 1.351, 18.641], [0.039, 10.116, 16.636], [0.996, 1.454, 22.264], [8.682, 1.448, 22.306], [2.395, 8.578, 18.394], [9.009, 6.702, 20.495], [3.438, 4.954, 22.302], [7.904, 6.88, 16.518], [9.325, 5.152, 16.812], [6.664, 6.683, 15.618], [8.705, 8.22, 13.654], [0.77, 6.31, 13.219], [5.456, 10.201, 14.881], [9.779, 5.919, 13.635], [9.722, 4.534, 10.054], [1.672, 5.447, 10.607], [6.722, 10.623, 12.371], [2.861, 2.883, 15.617], [5.799, 1.288, 12.266], [5.407, 10.19, 16.576], [1.05, 6.283, 11.701], [8.731, 10.193, 13.901], [1.88, 6.365, 14.341], [2.834, 10.282, 16.637]]}, "run_times": ["melt and quench of 2 cells with the learned potential PET-MAD, 64 runs (160 atoms): 1,995 to 9,053 s each on 4 vCPUs (AMD EPYC, Intel Xeon).", "r²SCAN relaxation, 128 runs (160 atoms): 138 to 1,126 s each on 16 vCPUs (AMD EPYC, Intel Xeon).", "HSE06 single point, 4 runs (160 atoms): 583 to 738 s each on 16 vCPUs (Intel Xeon)."]}